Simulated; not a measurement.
{"title": "Diffusion of Zn through TaB₂, by Ta vacancies", "series": ["Guests in TaB₂, on the Ta site", "Zn in conducting borides, oxides and phosphides, on a metal's site"], "method": "Plane-wave PAW DFT in our DFT code, in a neutral periodic cell of the ideal crystal, of fixed size, at 0 K, with no zero-point energy or spin–orbit coupling. The learned potential PET-OMat-S 1.0 proposed starting structures, and gives none of the values. r²SCAN relaxed them with quicker settings: a 2×2×2 k-mesh, a smearing of 0.2 eV, coarser grids, larger cores for a host's late metals, and plane waves that fade out around 390 eV. r²SCAN's energies are single points at those structures, on a 6×6×5 mesh (interpolated from a coarser one) with that cutoff at 390 eV and a search for lower electronic and magnetic states, and are extrapolated from a smearing of 0.1 eV to none. PBEsol, RPBE and optB86b-vdW gave single points on the coarse mesh, with spin only where r²SCAN has moments and with those structures stretched to each one's own lattice, and take r²SCAN's correction for the mesh. Tantalum has 13 valence electrons.", "search": "The potential found 19 forms and tried 138 paths between them. r²SCAN then made 24 relaxations, screened the saddles that could matter by single points, and made 17 climbing-image elastic bands, from bent starts. No saddle's vibrations were calculated. The search allows one vacancy, within 5.6 Å of the guest, and at most one host atom on a wrong site, so it leaves out clusters of vacancies. This is diffusion through the perfect lattice, while in a real film grain boundaries are often much faster.", "definitions": "The migration barrier is the highest saddle of the lowest path found on which the guest can travel without end, over the defect's lowest form. The pair has to travel as a whole, so the vacancy must also get round the guest, or leave it and come back. A binding energy is positive where the two attract. The activation energies are the highest saddle over the lone guest on its site, with and without the cost of making the vacancy, and hold at low temperature while few guests are paired. But where a vacancy costs less than the binding energy, most guests on these sites are paired in equilibrium, so the one with equilibrium vacancies counts from the pair, and equals the migration barrier. Clusters aren't allowed for. A guest that prefers another sort of site has to pay that difference too. A removed host atom joins its own pure element (body-centred cubic Ta; α-rhombohedral B), so energies for different sites aren't for one equilibrium. A relaxation volume is by how much the defect would swell the crystal at a fixed shape (which the bulk modulus also assumes), and directions are on the conventional cell's three axes.", "known_errors": "Against measurements, the main method's activation energies with equilibrium vacancies, taken at a pure element's chemical potential or midway between the two and not at these records' narrower limits, were 51% off on average (2.25 eV, and at worst 101% too high, for Mo in MoSi₂) for 10 cases in TiC, ZrC, NbC, NiAl, MoSi₂, TiSi₂, CoSi₂ and TiN, and 9 were too high. That misses our mark for the values. The other functionals erred alike. The cell's size and the search's limits explain a part. The rest, which wasn't tested, is probably that real samples are off stoichiometry, and diffuse by clusters of defects or along boundaries. So diffusion in a real film may be many decades faster. The barrier wasn't checked apart from the other terms. In tests, a final mesh 1.6 times as dense moved 9 barriers by 0.01 eV on average (0.4% of their size, and 0.03 eV at most), and 21 vacancies' formation energies by 0.03 eV on average (1.4% of their size, and 0.13 eV at most). Cells of twice the size moved 14 barriers by 0.09 eV on average (3.0% of their size, and 0.39 eV at most), and 12 vacancies' formation energies by 0.07 eV on average (2.3% of their size, and 0.29 eV at most). VASP in our DFT code's place moved 7 barriers by 0.01 eV on average (0.3% of their size, and 0.02 eV at most), and 4 vacancies' formation energies by 0.01 eV on average (0.3% of their size, and 0.02 eV at most). The search can miss a lower path or form. Of 53 routes that a test searched again, twice as hard and with other potentials, 4 ended with a saddle or a resting form over 0.1 eV lower, and 2 with one that much higher, by up to 23% of the barrier. Binding energies are less sure in proportion. The denser mesh moved 7 of them by 0.03 eV on average (9% of their size, and 0.06 eV at most), and the larger cells moved 10 by 0.04 eV (10%, and 0.14 eV at most).", "doubts": ["Some of these results are doubtful; see the notes after them."], "host": {"name": "TaB₂", "structure": "AlB₂ type", "space_group": "P6/mmm (191)", "r²SCAN lattice constants, Å": [3.09, 3.09, 3.304], "r²SCAN bulk modulus, GPa": 315, "supercell": "192 sites, at least 12.36 Å from their images", "formation energy, eV per atom": {"r²SCAN": -0.68, "PBEsol": -0.71, "RPBE": -0.63, "optB86b-vdW": -0.66}, "r²SCAN mean Bader charges, e": {"Ta": 1.53, "B": -0.76}}, "values": {"migration barrier, eV": {"r²SCAN": 5.41, "PBEsol": 5.57, "RPBE": 5.13, "optB86b-vdW": 5.23}, "vacancy's formation energy, eV": {"against pure Ta": {"r²SCAN": 0.17, "PBEsol": 0.76, "RPBE": 0.18, "optB86b-vdW": 0.42}}, "binding energy of the lowest pair, eV": {"r²SCAN": 0.1, "PBEsol": 0.02, "RPBE": 0.04, "optB86b-vdW": 0.04}, "activation energy at a fixed concentration of vacancies, eV": {"r²SCAN": 5.31, "PBEsol": 5.54, "RPBE": 5.1, "optB86b-vdW": 5.18}, "r²SCAN binding energy of a pair 5.35 Å apart, eV": 0.03, "the path's highest hop that moves the guest": {"in which": "the guest moves 1.39 Å", "its top over the lowest pair, eV": {"r²SCAN": 0.05, "PBEsol": 0.09, "RPBE": 0.07, "optB86b-vdW": 0.06}}, "directions": "That barrier is for travel within the (0 0 1) plane or any equivalent. A vacancy that goes further than 5.6 Å from the guest wasn't tried, and might open more directions at that barrier.", "migration barrier in all three dimensions (an upper bound), eV": {"r²SCAN": 7.73, "PBEsol": 7.95, "RPBE": 7.36, "optB86b-vdW": 7.56}, "agreement": "r²SCAN, PBEsol, RPBE and optB86b-vdW put the migration barrier from 5.13 to 5.57 eV, a spread of 8% of r²SCAN's value."}, "rates": {"about": "Each is log₁₀ of a rate in s⁻¹, as ν exp(−E/kT) with that functional's energy. ν is 3.9 THz, the frequency in a sine-shaped well of the limiting hop's r²SCAN height, length and mass. That leaves out the entropy and the number of equivalent hops, which can add two or more decades, and an error of 0.1 eV is 0.75 decades at 400 °C.", "one pair's passages over the highest saddle": {"100 °C": {"r²SCAN": -60.4, "PBEsol": -62.6, "RPBE": -56.7, "optB86b-vdW": -58.0}, "400 °C": {"r²SCAN": -27.9, "PBEsol": -29.1, "RPBE": -25.8, "optB86b-vdW": -26.5}, "800 °C": {"r²SCAN": -12.8, "PBEsol": -13.6, "RPBE": -11.5, "optB86b-vdW": -12.0}}}, "the lowest form, in r²SCAN": {"form": "The guest lies off the sites, 0.85 Å from the nearest. Empty sites: Ta (0.8 Å from the guest), Ta (2.2 Å from the guest).", "guest's nearest atoms' distances, Å": {"B": [2.07, 2.07, 2.07, 2.07, 2.56, 2.56, 2.56, 2.56]}, "guest's Bader charge, e": 0.72, "guest's Bader volume, Å³": 10.2, "guest's moment, μB": 0.0, "relaxation volume, Å³": -2.7, "atoms around the guest (x y z from it, Å)": "B 1.13 -0.17 1.72; B 1.13 -0.17 -1.72; B -0.42 -1.07 1.72; B -0.42 -1.07 -1.72; B 1.10 1.62 -1.65; B 1.10 1.62 1.65; B -1.95 -0.14 1.65; B -1.95 -0.14 -1.65; Ta 2.66 0.72 0.00; Ta -1.96 -1.94 0.00; B -0.43 2.49 -1.63; B -0.43 2.49 1.63; B -1.95 1.61 -1.63; B -1.95 1.61 1.63; B 2.64 -1.07 1.62; B 2.64 -1.07 -1.62; B -0.40 -2.82 1.62; B -0.40 -2.82 -1.62; Ta -0.44 0.75 -3.36; Ta -0.44 0.75 3.36"}, "the highest saddle, in r²SCAN": {"on a hop in which": "an atom of Ta moves 3.07 Å", "that atom's nearest atoms' distances, Å": {"B": [2.08, 2.08, 2.3, 2.3, 2.48, 2.48, 2.48, 2.48], "Zn": [2.52]}, "guest's nearest atoms' distances, Å": {"B": [2.18, 2.18, 2.32, 2.33, 2.33, 2.33, 2.61, 2.61, 2.61, 2.61], "Ta": [2.52, 2.76, 2.76]}, "guest's Bader charge, e": 0.56, "guest's Bader volume, Å³": 9.3, "guest's moment, μB": 0.05, "relaxation volume, Å³": 3.0, "atoms around the guest (x y z from it, Å)": "B 0.00 1.35 -1.71; B 0.00 1.35 1.71; B -1.53 0.43 -1.70; B 1.53 0.43 -1.70; B -1.53 0.43 1.70; B 1.53 0.43 1.70; Ta 0.00 -2.52 0.00; B -1.47 -1.39 -1.64; B 1.48 -1.39 -1.64; B -1.47 -1.39 1.64; B 1.48 -1.39 1.64; Ta -1.56 2.27 0.00; Ta 1.57 2.27 0.00; B 0.00 -2.23 -2.05; B 0.00 -2.23 2.06; Ta -3.01 -0.51 0.00; Ta 3.01 -0.51 0.00; Ta 0.00 -0.42 -3.43; Ta 0.00 -0.42 3.43"}, "path": {"about": "Energies here are r²SCAN's with the quicker settings, over form A, which is the lowest with the final ones. These hops can be repeated without end, and each round advances the guest by 1.55 Å along [1 1 0] on average.", "forms": {"A": {"energy, eV": 0.0, "form": "The guest lies off the sites, 0.85 Å from the nearest. Empty sites: Ta (0.8 Å from the guest), Ta (2.2 Å from the guest)."}}, "hops": [{"from": "A", "to": "A", "in which": "an atom of Ta moves 3.07 Å", "top, eV": 5.35}, {"from": "A", "to": "A", "in which": "the guest moves 1.39 Å", "top, eV": 0.06}]}, "notes_on_the_results": {"doubts": ["In r²SCAN this ideal crystal would gain by forming vacancies at any chemical potentials, so a real one probably differs from it, and nothing is given for an equilibrium.", "A host atom's hop limits the path, and atoms can take wrong sites well under its top. Cycles with two host atoms on wrong sites weren't tried, so the barrier is an upper bound."]}, "run_times": ["r²SCAN relaxation of the perfect supercell, in our DFT code (192 atoms): 106 s on 16 vCPUs (AMD EPYC).", "r²SCAN single points at the full cutoff, on the fine mesh with a search for lower electronic states, and on the coarse mesh, in our DFT code, 2 runs (191 to 192 atoms): 726 to 793 s each on 16 vCPUs (AMD EPYC).", "single points in PBEsol, RPBE, optB86b-vdW, in our DFT code, 2 runs (191 to 192 atoms): 202 to 213 s each on 8 vCPUs (AMD EPYC).", "relaxations of a reference crystal or molecule in each functional, in our DFT code, 8 runs (1 to 36 atoms): 5 to 49 s each on 8 vCPUs (AMD EPYC).", "a search for forms and paths with the learned potential PET-OMat-S 1.0, which only proposes structures (191 atoms): 3,313 s on 8 vCPUs (AMD EPYC).", "a stretch of the search for the lowest path, which is many r²SCAN relaxations and elastic bands, in our DFT code (191 atoms): 873 s on one H100.", "r²SCAN single points at the full cutoff, on the fine mesh with a search for lower electronic states, and on the coarse mesh, in our DFT code, 6 runs (191 to 192 atoms): 32 to 63 s each on one H100.", "single points in PBEsol, RPBE, optB86b-vdW, in our DFT code, 2 runs (191 to 192 atoms): 25 to 48 s each on one H100.", "a search for single sites' forms with the learned potential PET-OMat-S 1.0, which only proposes structures, 2 runs (191 to 192 atoms): 93 to 785 s each on 4 vCPUs (AMD EPYC).", "r²SCAN relaxations of one site, in our DFT code, 2 runs (191 to 192 atoms): 107 to 152 s each on 8 vCPUs (AMD EPYC, AMD EPYC 9755)."]}